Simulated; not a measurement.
{"formula": "NiCoP2O7", "space_group": "C2", "property": "lattice thermal conductivity", "of": {"temperature_K": 600}, "method": {"name": "the phonons' Boltzmann equation by relaxation times, with three-phonon and isotope scattering but none by spins, and wave-like tunnelling between branches, on forces from r²SCAN+U", "program": "The DFT code and phono3py 4.13, with our own scripts for the force constants", "known_error": "In our tests near 300 K, some in PBEsol, crystals that were too anharmonic for this method or had imaginary modes came out at 0.3 to 4 times the measured value."}, "notes": ["The crystal is taken as perfectly ordered, and any mixing of its elements on one kind of site, as in a solid solution, would usually lower the conductivity, and greatly if their masses differ widely.", "The forces are those of the antiferromagnetic state that was calculated, at 0 K. Heat that the spins carry is left out, and so is their scattering of phonons. That scattering would lower the lattice's part, above all where the spins are disordered. In our test at 300 K, MnF₂, MnO and MnTe, and NiO and Fe₂O₃ with a U, came out at 0.7 to 1.4 times their measured conductivities, but Cr₂O₃ at 3.4 times.", "An element's sites are numbered in the order in which the structure lists them.", "Wavevectors q are in the reciprocal axes of the conventional cell.", "The remaining notes are on the crystal's structure and ground state.", "In our tests on oxides, the gap in r²SCAN with a U missed measured ones by 0.5 eV on average, and was about as often too wide as too narrow.", "r²SCAN+U can choose the wrong magnetic order, or give one to a crystal that really has none."], "caution": "Some of these results are doubtful; see the notes after them.", "structure": {"cell": {"a": 6.482, "b": 8.319, "c": 4.476, "beta": 103.02}, "sites": [["Ni", "2a", 0, 0, 0], ["Co", "2a", 0, 0.3722, 0], ["P", "4c", 0.2176, 0.6813, 0.4059], ["O", "2b", 0, 0.6611, 0.5], ["O", "4c", 0.1223, 0.1854, 0.2865], ["O", "4c", 0.2175, 0.8362, 0.2264], ["O", "4c", 0.2354, 0.5313, 0.2165]], "relaxed_in": "r²SCAN+U (U = 2.4 eV on Ni and 2.3 eV on Co)", "starting_structure": "a calculated one from the Open Quantum Materials Database"}, "values": {"conductivity_W_per_m_K": null}, "ground_state": {"method": "r²SCAN+U", "program": "dft", "energy_above_hull_meV_per_atom": 10, "magnetic_order": "antiferromagnetic"}, "notes_on_the_results": {"notes": ["Those differ slightly, which adds to the error of any difference between the runs, and can by itself fail a check.", "The conductivity isn't settled, since the fitted force constants give imaginary phonons, among them one of 18i cm⁻¹ at q = (1/2, 0, 1/3) (in the Brillouin zone of C2), with 76% of its kinetic energy on O (45% on O1 and 19% on O3), 12% on P and 11% on Ni, so the crystal may be unstable at 0 K in this method, though the error from the fit or the k-points can be as large in a soft mode.", "With the imaginary modes simply left out, phono3py gives 1.4 W/(m K) at 600 K, as a mean over directions, with principal values from 1.3 to 1.5. That is by relaxation times and tunnelling, and without four-phonon scattering. It may be far off, and counts as no value. In our test in DFT, five real crystals with modes of up to 110i cm⁻¹ came out at 0.3 to 1.9 times their measured conductivities.", "A separate calculation of its harmonic spectrum, by frozen waves, found no imaginary mode at its own wavevectors."]}, "run_times": {"this_property": ["Drawing of randomly displaced supercells: 2 s on 4 vCPUs (AMD EPYC).", "r²SCAN+U single point, 48 runs (spin-polarised): from 62 s (88 atoms, 2×2×2 k-mesh) to 7.8 min (110 atoms, 2×2×2 k-mesh) on 16 vCPUs, summing to 2.3 h.", "r²SCAN+U single point, with its SCF unconverged, 14 runs (110 atoms, spin-polarised): from 6.8 min (4 k-points) to 22 min (2×2×2 k-mesh) on 16 vCPUs (AMD EPYC), summing to 2.8 h.", "r²SCAN+U single point, 14 runs (110 atoms, spin-polarised): from 18 min (4 k-points) to 66 min (2×2×2 k-mesh) on 32 vCPUs (Intel Xeon), summing to 7.7 h.", "r²SCAN+U single point, 12 runs (spin-polarised): from 11 min (88 atoms, 3 k-points) to 24 min (88 atoms, 4 k-points) on 16 vCPUs (AMD EPYC), summing to 3.5 h.", "PBEsol+U single point, 4 runs (22 atoms, spin-polarised): from 11 s (24 k-points, light settings) to 42 s (40 k-points) on 4 vCPUs (AMD EPYC), summing to 83 s.", "PBEsol+U single point (22 atoms, 180 k-points, spin-polarised): 17 s on 16 vCPUs (AMD EPYC).", "PBEsol+U search for the lowest filling of the orbitals, 2 runs (22 atoms, 12 k-points, spin-polarised, light settings): 23 to 50 s each on 4 vCPUs (AMD EPYC).", "PBEsol+U relaxation (22 atoms, 40 k-points, spin-polarised, 7 steps): 16 s on 16 vCPUs (AMD EPYC).", "PBEsol+U single point with band energies, 3 runs (22 atoms, 180 k-points, spin-polarised): from 18 s (bands at 10 k-points) to 41 s (bands at 110 k-points) on 16 vCPUs (AMD EPYC), summing to 86 s.", "PBEsol+U DFPT permittivity and Born charges with their ground state (22 atoms, 40 k-points, spin-polarised): 4.5 min on 16 vCPUs (AMD EPYC).", "phono3py, harmonic phonons, after a fit of force constants to given forces (11 atoms, 770 q-points): 2.8 min on 16 vCPUs (AMD EPYC).", "phono3py, phonon Boltzmann transport by relaxation times with three-phonon scattering, after a fit of force constants to given forces (11 atoms, 770 q-points): 5.4 min on 16 vCPUs (AMD EPYC).", "Together these used 390 vCPU-hours."]}}